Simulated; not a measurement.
{"formula": "Ba2AgZn", "space_group": "R3m", "property": "one free layer's structure and bands, and the energy to peel it off the crystal", "method": {"name": "r²SCAN+rVV10", "program": "dft", "known_error": "In our tests its exfoliation energies lay within the wide scatter of measurements for three crystals and 35% under the one measurement for a fourth, and of gapless layers only graphene has been compared, whose work function it put 0.3 eV too low."}, "notes": ["The layer's values leave out spin–orbit coupling.", "The layer was relaxed with about 14 Å of vacuum between its images, keeping its symmetry, and wasn't tested for distortions or unstable vibrations. Its cell is converged to about 0.3% by its stress, with any steps made between relaxations in fixed cells.", "The space group and the ground state are the bulk crystal's, as are the sizes of the errors in the later notes, though their warnings about the method hold for the layer too."], "caution": "Some of these results are doubtful; see the notes after them.", "values": {"exfoliation_energy_meV_per_Å2": 32.1, "exfoliation_energy_meV_per_atom": 152, "layer_band_gap_eV": 0.0, "layer_states_at_fermi_level_per_eV_per_atom": 0.97, "layer_work_function_eV": 2.71, "layer_magnetic_order": "none", "layer_thickness_between_outermost_nuclei_Å": 4.18, "layer_strain_when_freed_percent": 0.4, "layer_spacing_in_the_crystal_Å": 8.36, "shortest_contact_between_layers_Å": 4.89}, "structure": {"free_layer": {"layer_group_in_its_standard_setting": "p-6m2", "cell": {"a": 4.698, "b": 4.698, "gamma": 120.0}, "columns": ["element", "x", "y", "height_Å"], "atoms": [["Ba", 0.0, 0.0, -2.088], ["Ba", 0.0, 0.0, 2.088], ["Ag", 0.3333, 0.6667, 0.0], ["Zn", 0.6667, 0.3333, 0.0]], "relaxed_in": "r²SCAN+rVV10"}, "bulk_crystal": {"cell": {"a": 4.679, "c": 25.094}, "sites": [["Ba", "3a", 0, 0, 0], ["Ba", "3a", 0, 0, 0.1708], ["Ag", "3a", 0, 0, 0.4187], ["Zn", "3a", 0, 0, 0.752]], "relaxed_in": "r²SCAN+rVV10", "starting_structure": "a calculated one from the Alexandria database"}}, "ground_state": {"method": "r²SCAN+rVV10", "program": "dft", "energy_above_hull_meV_per_atom": 18, "magnetic_order": "none"}, "notes_on_the_results": {"notes": ["Those differ slightly, which adds to the error of any difference between the runs, and can by itself fail a check.", "The shortest contact between the crystal's layers is Ba–Ba, which may be partly a chemical bond, unlike those in the van der Waals crystals of our tests."]}, "run_times": {"this_property": ["r²SCAN+rVV10 single point (4 atoms, 1,152 k-points): 50 s on 4 vCPUs (AMD EPYC).", "r²SCAN+rVV10 single point (4 atoms, 1,152 k-points): 30 s on 16 vCPUs (AMD EPYC).", "r²SCAN+rVV10 single point, 4 runs (4 atoms, 144 k-points, cell with vacuum): from 23 s to 81 s (spin-polarised) on 4 vCPUs (AMD EPYC), summing to 3.2 min.", "r²SCAN+rVV10 relaxation in a fixed cell, 3 runs (4 atoms, 144 k-points, cell with vacuum): from 50 s (3 steps) to 74 s (4 steps) on 4 vCPUs (AMD EPYC), summing to 3.1 min.", "r²SCAN+rVV10 single point with band energies (4 atoms, 144 k-points, bands at 78 k-points, cell with vacuum): 36 s on 4 vCPUs (AMD EPYC).", "Together these used 39 vCPU-minutes."]}}